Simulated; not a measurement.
{"formula": "BaMo(AsO4)2", "space_group": "P-3", "property": "band gap", "method": {"name": "HSE06, without phonons or spin–orbit coupling", "program": "dft", "known_error": "In our one test on a magnet of a 4d or 5d metal HSE06's gap was about 2 eV wider than the measured one, and in 44 magnetic insulators of 3d metals it missed by 0.7 eV on average."}, "notes": ["Whether the gap is direct is judged in the zone of the magnetic cell, which is twice as large as the crystal's primitive cell and folds its bands.", "An atomic sphere holds only a third to three quarters of a 4d or 5d ion's spin.", "The remaining notes are on the crystal's structure and ground state.", "The gap in r²SCAN+U may be too narrow, but a U on Mo or W can also open a gap in a crystal that is really a metal.", "r²SCAN+U can choose the wrong magnetic order, or give one to a crystal that really has none."], "caution": "Some of these results are doubtful; see the notes after them.", "structure": {"cell": {"a": 5.048, "c": 7.921}, "sites": [["Ba", "1a", 0, 0, 0], ["Mo", "1b", 0, 0, 0.5], ["As", "2d", "1/3", "2/3", 0.2746], ["O", "2d", "1/3", "2/3", 0.0649], ["O", "6g", 0.034, 0.3289, 0.3407]], "relaxed_in": "r²SCAN+U (U = 2.7 eV on Mo)", "starting_structure": "a calculated one from the Alexandria database"}, "values": {"band_gap_eV": 2.2, "gap_type": "indirect, but nearly direct", "least_direct_gap_eV": 2.21, "sizes_of_the_largest_moments_within_atomic_spheres_μB": {"Mo": 1.13}}, "ground_state": {"method": "r²SCAN+U", "program": "dft", "energy_above_hull_meV_per_atom": 16, "band_gap_eV": 1.9, "magnetic_order": "antiferromagnetic"}, "notes_on_the_results": {"notes": ["HSE06 can hold up moments and open a false gap in a compound of a 4d or 5d metal that is really a metal, as many ruthenates and molybdates are."]}, "run_times": {"this_property": ["HSE06 single point with band energies, 2 runs (24 atoms, 24 k-points, bands at 5 k-points, spin-polarised): 85 to 99 s each on 16 vCPUs (AMD EPYC).", "PBEsol+U single point, 2 runs (24 atoms, 12 k-points, spin-polarised): 12 s each on 4 vCPUs (AMD EPYC).", "PBEsol+U search for the lowest filling of the orbitals (24 atoms, 12 k-points, spin-polarised, light settings): 73 s on 4 vCPUs (AMD EPYC).", "Together these used 56 vCPU-minutes."]}}